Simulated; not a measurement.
{"formula": "Rb2MnCrS4", "space_group": "Fddd", "property": "magnetic ordering temperature, exchange couplings and magnons", "method": {"name": "r²SCAN linear response, with a classical Monte Carlo", "program": "The DFT code and UppASD 6.0.2"}, "notes": ["These values belong to the calculated collinear order, which may well not be the real one, and another order would have others.", "The spins are turned slightly, with all the electrons free to relax, and the energy is mapped on E = −Σ J e·e over pairs of unit vectors, so a positive J favours parallel spins.", "The Curie–Weiss temperature is much rougher than an ordering temperature, and can have the wrong sign where couplings compete.", "A coupling's neighbours are the number of such pairs that an atom of its first site has, on average.", "The remaining notes are on the crystal's structure and ground state.", "Without a U, the gap in r²SCAN+rVV10 of a compound with moments on an open d shell can be several times too narrow.", "r²SCAN+rVV10 can choose the wrong magnetic order, or give one to a crystal that really has none."], "caution": "Some of these results are doubtful; see the notes after them.", "values": {"neel_temperature_K": 19, "mean_field_temperature_K": 231, "curie_weiss_temperature_K": -54, "model_keeps_the_order": true, "magnon_bandwidth_meV": 60, "mean_spins_with_what_they_induce_μB": {"Mn": 4.55, "Cr": 1.56}, "chief_couplings": [{"pair": "Mn–Cr", "distance_Å": 2.82, "neighbours": 2, "spins": "opposed", "J_meV": -25.0}, {"pair": "Mn–Mn", "distance_Å": 5.65, "neighbours": 2, "spins": "parallel", "J_meV": 9.4}, {"pair": "Cr–Cr", "distance_Å": 5.65, "neighbours": 2, "spins": "parallel", "J_meV": -0.8}, {"pair": "Cr–Cr", "distance_Å": 7.89, "neighbours": 4, "spins": "half opposed", "J_meV": 0.31}]}, "structure": {"origin_choice": 2, "cell": {"a": 5.649, "b": 13.296, "c": 23.068}, "sites": [["Rb", "16g", 0.125, 0.125, 0.446], ["Mn", "8a", 0.125, 0.125, 0.125], ["Cr", "8b", 0.125, 0.125, 0.625], ["S", "32h", 0.1002, 0.2795, 0.9287]], "relaxed_in": "r²SCAN+rVV10", "starting_structure": "a calculated one from the Alexandria database"}, "ground_state": {"method": "r²SCAN+rVV10", "program": "dft", "energy_above_hull_meV_per_atom": 49, "magnetic_order": "antiferromagnetic", "kind_of_order_is_decided_in_this_method": false}, "notes_on_the_results": {"notes": ["In this calculation it is an insulator.", "All of one atom's couplings add up to: Mn +69.3, Cr +47.9 meV. In such a sum each counts as positive where it favours this order. The model fades them out between 7 and 14 Å, and each sum is of the faded ones, though the chief couplings are given whole. In the model, parallel spins lie 49 meV per spin above this order, with the structure held.", "This order isn't quite stable in the model, but cooling it in UppASD finds nothing that is lower by a thousandth of its energy.", "In one direction its order has next to no stiffness, since its layers or chains are hardly coupled or since couplings cancel, and a lone layer or chain of such spins never quite orders. So the Monte Carlo's figure is only an estimate: the temperature at which the order spreads across the finite sample that was simulated, or across one of its layers. Whether and where the real crystal orders would depend on its anisotropy and on quantum fluctuations, which are left out.", "The magnons are from linear spin-wave theory without anisotropy, and a softer mode lies below the long waves, so no speed is given for them.", "The response is on a k-mesh of 48 points, with a smearing of 0.05 eV.", "With the same couplings, quantum spins that all had one S would have mean-field and Curie–Weiss temperatures (S + 1)/S times as large as these classical ones. But the model's moments differ in size, and if the real spins do too, no such factor holds.", "For Cr, Mn, Fe and Ni, r²SCAN's couplings are usually too strong (judging by Alaei et al., arXiv:2504.15764). Classical spins order too low, which partly hides that in the temperature.", "The remaining notes are on the crystal's structure and ground state.", "The magnetic order is undecided, since the lowest states are too close to rank with confidence."]}, "run_times": {"this_property": ["r²SCAN single point (32 atoms, 20 k-points, spin-polarised, light settings): 18 s on 16 vCPUs (Intel Xeon).", "r²SCAN single point with exchange couplings (32 atoms, 48 k-points, spin-polarised): 24 min on 16 vCPUs (Intel Xeon).", "UppASD, classical Heisenberg Monte Carlo temperature scan with the model's ground state and spin waves (8 spins and 440 couplings per cell, supercells of some thousands of spins): 6.7 min on 2 vCPUs (AMD EPYC).", "UppASD, classical Heisenberg Monte Carlo temperature scan with the model's ground state and spin waves, repeated with runs 16 times as long (8 spins and 440 couplings per cell, supercells of some thousands of spins): 26 min on 4 vCPUs (AMD EPYC).", "Together these used 8.4 vCPU-hours."]}}